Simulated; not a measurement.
{"formula": "Li4CaN2", "space_group": "I4_1/amd", "property": "refractive index and optical absorption", "method": {"name": "r²SCAN by independent particles, moved to HSE06's gap, without excitons, local fields, phonons or spin–orbit coupling", "program": "dft", "known_error": "In our tests on 54 crystals with direct gaps over 1.2 eV, it missed the refractive index measured below the gap by 3% on average, while Abbe numbers were about a quarter too high, and absorption near the edge was often only half the measured."}, "notes": ["The onsets share the error of HSE06's gap. In our tests on 150 semiconductors to which it gave 1 to 4 eV, HSE06 missed the measured gap by 0.3 eV on average, and was up to about 1 eV too narrow in ionic ones.", "The remaining notes are on the crystal's structure and ground state.", "The gap in r²SCAN is typically 20 to 30% too narrow, by our tests."], "structure": {"origin_choice": 2, "cell": {"a": 3.746, "c": 25.431}, "sites": [["Li", "8e", 0, 0.25, 0.3089], ["Li", "8e", 0, 0.25, 0.7713], ["Ca", "4a", 0, 0.75, 0.125], ["N", "8e", 0, 0.25, 0.0605]], "relaxed_in": "r²SCAN", "starting_structure": "a calculated one, made by putting other elements into a structure from the Materials Project or the Crystallography Open Database and relaxing it with the learned potential PET-OMat"}, "values": {"refractive_index_at_long_wavelengths": 2.24, "electronic_permittivity": 5.02, "refractive_index_at_589_nm": 2.49, "refractive_index_at_589_nm_by_polarisation": {"across c": 2.47, "along c": 2.54}, "birefringence_at_long_wavelengths": 0.034, "birefringence_at_589_nm": 0.078, "abbe_number": null, "onset_of_direct_absorption_at_1_per_μm_eV": 2.48, "onset_above_band_gap_eV": 0.23, "onset_of_direct_absorption_at_10_per_μm_eV": 2.79, "direct_absorption_at_589_nm_per_μm": 0, "efficiency_of_an_ideal_solar_cell_0.5_μm_thick_by_direct_absorption_percent": 11.5}, "ground_state": {"method": "r²SCAN", "program": "dft", "energy_above_hull_meV_per_atom": 0, "magnetic_order": "none"}, "notes_on_the_results": {"notes": ["Every transition is moved up by 0.48 eV, which makes the least direct gap 2.43 eV, as in HSE06. The band gap in HSE06 is 2.25 eV, and without phonons nothing is absorbed between the two.", "The transition across r²SCAN's least direct gap, at Γ, is allowed: its Kane energy 2|p|²/m is 1.90 eV, as a mean over polarisations (0.00 across c and 5.7 along c). Another strong transition lies only 0.07 eV higher, and isn't counted.", "Some polarisation reaches 1 per μm at 2.43 eV, and at 2.56 eV all of them do, a spread of 0.13 eV. By axis, it is first reached at 2.56 eV across c and 2.43 eV along c.", "Up to 9 eV, the mean ε₂, smoothed by 0.1 eV, has peaks of 8.4 at 4.2 eV, 7.8 at 5.0 eV, 3.1 at 7.1 eV and 2.9 at 8.1 eV.", "The mean index rises by 0.3454 from 656 to 486 nm, for an Abbe number of 4.3, which doesn't count, since the crystal absorbs at or near those wavelengths.", "Sunlight (AM1.5G) offers 9.8 mA/cm² above the band gap of 2.25 eV, of which a film 500 nm thick on a mirror, with no reflection at its front, absorbs 6.5 by direct transitions. With only the radiative loss of a perfect absorber with that gap, a film's efficiency would be 11.5%."]}, "run_times": {"this_property": ["HSE06 single point with band energies (14 atoms, 49 k-points, bands at 5 k-points): 8 s on 16 vCPUs (AMD EPYC).", "r²SCAN single point with independent-particle optics (14 atoms, 128 k-points, 64-point k-mesh for the optics, 82 bands, k·p interpolation between the k-points): 19 s on 4 vCPUs (AMD EPYC).", "r²SCAN single point with independent-particle optics (14 atoms, 128 k-points, 1 k-point for the optics, 30 empty bands): 5 s on 4 vCPUs (AMD EPYC).", "Together these used 3.7 vCPU-minutes."]}}